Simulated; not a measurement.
{"formula": "PtP2S6", "space_group": "C2", "property": "point defect", "of": {"defect": "F on S's site", "site": ["S", "4c", 0.2398, -0.0002, 0.7568]}, "method": {"name": "HSE06 supercell at one k-point, with the atoms held where r²SCAN+rVV10 left them after a search in PBEsol, and corrected for its size", "program": "VASP 6.6.1, with our DFT code for the band gap and the permittivities, and pydefect 0.10.1 for the correction"}, "notes": ["Charges from +3 to −1 were calculated, in a supercell of 54 atoms whose images lie 10.0 Å apart. There, at one mean-value k-point, away from Γ, VASP relaxed 18 defect structures with PBEsol, and then, with r²SCAN+rVV10, the best at each charge that the defect held. A relaxation stops, often at its first step in the second functional, once it is predicted to gain under 4 meV more in the first or 8 meV in the second, and that gain is counted. One that runs out of steps may have up to 50 meV left. The size correction (after Kumagai and Oba) uses a static permittivity of 5.3 to 11.5 by axis. Of three sites it is on the one that is lowest at a charge of +1, by 0.02 and 0.02 eV in PBEsol. Its other charges were started only there, and on another site its levels may differ.", "Only the nearest neighbours are listed, so longer bonds may be left out.", "The remaining notes are on the crystal's structure and ground state.", "The gap in r²SCAN+rVV10 is typically 20 to 30% too narrow, by our tests."], "caution": "Some of these results are doubtful; see the notes after them.", "structure": {"cell": {"a": 5.784, "b": 10.016, "c": 6.705, "beta": 106.22}, "sites": [["Pt", "2a", 0, 0, 0], ["P", "4c", 0.0548, 0.6667, 0.1679], ["S", "4c", 0.2378, 0.8411, 0.2447], ["S", "4c", 0.2372, 0.1596, 0.2427], ["S", "4c", 0.2398, -0.0002, 0.7568]], "relaxed_in": "r²SCAN+rVV10", "starting_structure": "a calculated one from the Alexandria database"}, "values": {"host_band_gap_eV": 1.91, "stable_charges": [1, 0, -1], "transition_levels": [{"charges": "+1/0", "above_valence_band_eV": 0.52, "below_conduction_band_eV": 1.39}, {"charges": "0/-1", "above_valence_band_eV": 1.72, "below_conduction_band_eV": 0.19}]}, "ground_state": {"method": "r²SCAN+rVV10", "program": "our DFT code", "energy_above_hull_meV_per_atom": 8, "magnetic_order": "none"}, "notes_on_the_results": {"notes": ["VASP then ran HSE06 on three of the defect's structures and on the perfect cell, with the atoms held. Those are the states that were stable in r²SCAN or might become so, and the hybrid hasn't tested any other charge. The valence-band top is the perfect cell's highest level, moved by r²SCAN's step from its k-point to the true top, and the gap of 1.9 eV is HSE06's by our DFT code. These values leave out spin–orbit coupling, which narrows the ground state's gap by 0.06 eV.", "As the Fermi level rises through the gap, the defect's charge goes from +1 to 0, then −1. (+1/0) lies 0.52 eV above the valence-band top and 1.39 eV below the conduction-band bottom. (0/−1) lies 1.72 eV above the valence-band top and 0.19 eV below the conduction-band bottom.", "Counting from the valence-band top, the study from r²SCAN+rVV10's energies, in the same gap, has (+1/0) at 0.67 eV; (0/−1) at 1.70 eV.", "At a charge of +1, it has 1 P at 1.58 Å, where S had 1 P at 2.03 Å and 1 Pt at 2.42 Å (of which 1 Pt is now 3.21 Å away), and lies 0.7 Å off the site. At a charge of 0, with one unpaired electron and 77% of the atoms' spin on one Pt and one S, it has 1 P at 1.58 Å, where S had 1 P at 2.03 Å and 1 Pt at 2.42 Å (of which 1 Pt is now 3.15 Å away), and lies 0.7 Å off the site. At a charge of −1, it has 1 P at 1.58 Å, where S had 1 P at 2.03 Å and 1 Pt at 2.42 Å (of which 1 Pt is now 3.23 Å away), and lies 0.7 Å off the site.", "At a charge of −1, HSE06 leaves a force of 0.7 eV/Å, net of any in the perfect cell, on an atom, so that state might gain up to some tenths of an eV by relaxing."], "on_the_method": {"known_error": "Twenty donors' levels were 0.13 eV from measured ones on average, but the eight deeper than 0.1 eV were 0.3 off and the worst 1.2."}}, "run_times": {"this_property": ["Our DFT code, r²SCAN single point, 2 runs (9 atoms): 7 s (48 k-points) and 19 s (192 k-points) on 4 vCPUs (AMD EPYC).", "Our DFT code, r²SCAN single point with band energies, 3 runs (9 atoms, 48 k-points): from 9 s (bands at 10 k-points) to 23 s (bands at 120 k-points) on 4 vCPUs (AMD EPYC), summing to 44 s.", "Our DFT code, HSE06 single point with band energies (9 atoms, 100 k-points, bands at 8 k-points): 1.9 min on 16 vCPUs (Intel Xeon).", "Our DFT code, r²SCAN single point with band energies (9 atoms, 100 k-points, bands at 4 k-points): 11 s on 4 vCPUs (Intel Xeon).", "Our DFT code, r²SCAN DFPT Γ-point phonons, permittivity and Born charges with their ground state (9 atoms, 108 k-points, further k-points of its own for the field's response): 54 s on 16 vCPUs (Intel Xeon).", "pydefect, finite-size charge corrections, 19 runs: 2 to 4 s each on 4 vCPUs, summing to 56 s.", "Its runs, timed or not, include those on the perfect crystal, and the semilocal search for the defect's structures."]}}